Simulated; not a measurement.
{"material": "Ag(111) on HfSi₂(101) (C49 structure)", "family": "metal films on silicides and a germanide", "design": {"metal": "Ag(111)", "substrate": "HfSi2(101)"}, "interface": "Ag(111) on HfSi₂(101) (C49 structure)", "metal_structure": "fcc", "model": "A clean film on a clean face, at 0 K. It is strained to a common cell with at least six of its atoms to a layer, and never to a smaller one or a multiple of that, even where the two lattices match, so it usually meets the face at many different sites. The work of adhesion is the work to part them, or twice the metal's surface energy if that is less. The contact angle follows from it by the Young–Dupré equation.", "method": "r²SCAN+rVV10 with PAW at 450 eV, in the DFT code. The learned potential PET-MAD searched for the face's reconstruction and the film's placing, and DFT relaxed the lowest that it found, with the ceramic's lower half held and the film's outer layers rigid. There is no dipole correction. Each material's crystal and surface energy, and an insulator's band edges, were calculated once beforehand, and aren't among this design's timed runs.", "check_against_measurements": {"summary": "No measurement of wetting was found for these crystals, so the values are unchecked. On insulating oxides and halides, the same method's changes were 0.73 J/m² off, against 0.84 for predicting none.", "properties": {}}, "work_of_adhesion_J_per_m2": 2.08, "work_to_part_J_per_m2": 2.08, "work_to_part_before_sides_relax_J_per_m2": 2.21, "work_to_part_by_PET_MAD_J_per_m2": 1.68, "given_back_as_sides_relax_J_per_m2": {"film": 0.1, "ceramic": 0.03}, "contact_angle_degrees": 47, "metal_surface_energy_J_per_m2": 1.24, "ceramic_surface_energy_mean_of_both_faces_J_per_m2": 1.95, "first_layer_above_highest_ceramic_atom_angstrom": 1.93, "first_layer_to_nearest_ceramic_atom": {"Ag–Hf": {"least_angstrom": 2.81, "mean_angstrom": 3.23, "film_atoms": 10, "film_atoms_near_the_least": 6, "near_means_within_angstrom": 0.35}, "Ag–Si": {"least_angstrom": 2.54, "mean_angstrom": 2.77, "film_atoms": 10, "film_atoms_near_the_least": 6, "near_means_within_angstrom": 0.35}}, "in_the_top_angstrom_of_a_cell_of_the_bare_face": "4 Si and 2 Hf", "area_angstrom2": 74.9, "film_principal_strains": [0.0324, 0.0082], "angle_as_laid_between_film_shortest_in_plane_bond_and_face_shortest_repeat_degrees": 29.4, "k_mesh": [5, 2, 1], "crystals": ["HfSi₂ is indexed in Cmcm, with a = 3.652 Å, b = 14.527 Å, c = 3.636 Å, as DFT relaxed it. It started from the Crystallography Open Database's entry 1538646, which PET-MAD relaxed first."], "structure_relaxed_by_PET_MAD": {"cell_angstrom": [[5.153, 0.0, 0.0], [0.0, 14.527, 0.0], [0.0, 0.0, 28.021]], "elements": ["Hf", "Hf", "Si", "Si", "Si", "Si", "Hf", "Si", "Si", "Hf", "Si", "Si", "Hf", "Hf", "Si", "Si", "Si", "Si", "Hf", "Hf", "Si", "Si", "Si", "Si", "Hf", "Hf", "Si", "Si", "Si", "Si", "Hf", "Hf", "Si", "Si", "Si", "Si", "Hf", "Si", "Si", "Hf", "Si", "Si", "Ag", "Ag", "Ag", "Ag", "Ag", "Ag", "Ag", "Ag", "Ag", "Ag", "Ag", "Ag", "Ag", "Ag", "Ag", "Ag", "Ag", "Ag", "Ag", "Ag", "Ag", "Ag", "Ag", "Ag", "Ag", "Ag", "Ag", "Ag", "Ag", "Ag", "Ag", "Ag", "Ag", "Ag", "Ag", "Ag", "Ag", "Ag", "Ag", "Ag"], "positions_angstrom": [[0.655, 8.735, 5.807], [3.231, 13.056, 5.807], [0.662, 13.846, 5.5], [3.239, 7.946, 5.5], [0.725, 3.735, 5.818], [3.301, 3.53, 5.82], [1.899, 1.503, 6.955], [1.894, 6.382, 6.636], [1.949, 10.889, 6.901], [4.474, 5.761, 6.955], [4.47, 0.881, 6.636], [4.525, 10.902, 6.9], [3.26, 8.751, 8.207], [0.684, 13.039, 8.206], [3.286, 13.832, 8.241], [0.71, 7.957, 8.241], [3.227, 3.634, 8.236], [0.65, 3.629, 8.235], [4.534, 1.532, 9.508], [1.958, 5.732, 9.508], [4.534, 6.486, 9.508], [1.958, 0.777, 9.508], [4.534, 10.891, 9.508], [1.958, 10.899, 9.508], [0.647, 8.758, 10.816], [3.223, 13.031, 10.814], [0.629, 13.801, 10.745], [3.205, 7.99, 10.746], [0.671, 3.628, 10.825], [3.25, 3.636, 10.823], [1.985, 1.501, 12.101], [4.565, 5.766, 12.101], [1.991, 6.468, 12.251], [4.564, 0.793, 12.247], [1.96, 10.898, 12.059], [4.536, 10.896, 12.058], [3.245, 8.778, 13.18], [3.224, 13.768, 13.505], [3.236, 3.662, 13.31], [0.667, 13.015, 13.178], [0.653, 8.02, 13.506], [0.668, 3.613, 13.309], [9.628, 1.475, 15.021], [7.022, 0.049, 15.505], [9.636, 4.389, 15.471], [7.06, 2.902, 15.481], [9.599, 7.243, 15.512], [7.051, 5.822, 15.048], [9.757, 10.254, 15.369], [7.075, 8.717, 15.677], [9.654, 13.11, 15.68], [7.182, 11.571, 15.38], [6.118, 1.479, 17.776], [8.736, 0.07, 17.848], [6.161, 4.386, 17.783], [8.74, 2.908, 17.783], [6.162, 7.224, 17.85], [8.697, 5.812, 17.776], [6.179, 10.21, 17.852], [8.8, 8.736, 17.844], [6.224, 13.085, 17.845], [8.757, 11.61, 17.852], [7.863, 1.466, 20.168], [5.286, 0.014, 20.168], [7.863, 4.372, 20.168], [5.286, 2.919, 20.168], [7.863, 7.277, 20.168], [5.286, 5.824, 20.168], [7.863, 10.182, 20.168], [5.286, 8.73, 20.168], [7.863, 13.088, 20.168], [5.286, 11.635, 20.168], [9.58, 1.466, 22.521], [7.004, 0.014, 22.521], [9.58, 4.372, 22.521], [7.004, 2.919, 22.521], [9.58, 7.277, 22.521], [7.004, 5.824, 22.521], [9.58, 10.182, 22.521], [7.004, 8.73, 22.521], [9.58, 13.088, 22.521], [7.004, 11.635, 22.521]]}, "structure_relaxed_by_DFT": {"cell_angstrom": [[5.153, 0.0, 0.0], [0.0, 14.527, 0.0], [0.0, 0.0, 28.021]], "elements": ["Hf", "Hf", "Si", "Si", "Si", "Si", "Hf", "Si", "Si", "Hf", "Si", "Si", "Hf", "Hf", "Si", "Si", "Si", "Si", "Hf", "Hf", "Si", "Si", "Si", "Si", "Hf", "Hf", "Si", "Si", "Si", "Si", "Hf", "Hf", "Si", "Si", "Si", "Si", "Hf", "Si", "Si", "Hf", "Si", "Si", "Ag", "Ag", "Ag", "Ag", "Ag", "Ag", "Ag", "Ag", "Ag", "Ag", "Ag", "Ag", "Ag", "Ag", "Ag", "Ag", "Ag", "Ag", "Ag", "Ag", "Ag", "Ag", "Ag", "Ag", "Ag", "Ag", "Ag", "Ag", "Ag", "Ag", "Ag", "Ag", "Ag", "Ag", "Ag", "Ag", "Ag", "Ag", "Ag", "Ag"], "positions_angstrom": [[0.655, 8.735, 5.807], [3.231, 13.056, 5.807], [0.662, 13.846, 5.5], [3.239, 7.946, 5.5], [0.725, 3.735, 5.818], [3.301, 3.53, 5.82], [1.899, 1.503, 6.955], [1.894, 6.382, 6.636], [1.949, 10.889, 6.901], [4.474, 5.761, 6.955], [4.47, 0.881, 6.636], [4.525, 10.902, 6.9], [3.26, 8.751, 8.207], [0.684, 13.039, 8.206], [3.286, 13.832, 8.241], [0.71, 7.957, 8.241], [3.227, 3.634, 8.236], [0.65, 3.629, 8.235], [4.534, 1.532, 9.508], [1.958, 5.732, 9.508], [4.534, 6.486, 9.508], [1.958, 0.777, 9.508], [4.534, 10.891, 9.508], [1.958, 10.899, 9.508], [0.654, 8.755, 10.827], [3.232, 13.034, 10.827], [0.638, 13.804, 10.754], [3.212, 7.981, 10.756], [0.674, 3.633, 10.813], [3.252, 3.626, 10.813], [1.989, 1.513, 12.1], [4.567, 5.752, 12.095], [2.005, 6.43, 12.266], [4.579, 0.822, 12.253], [1.963, 10.895, 12.087], [4.539, 10.893, 12.09], [3.245, 8.764, 13.194], [3.238, 13.798, 13.493], [3.208, 3.692, 13.309], [0.666, 13.023, 13.195], [0.667, 7.984, 13.492], [0.642, 3.595, 13.308], [9.613, 1.491, 15.091], [7.001, 0.056, 15.472], [9.63, 4.405, 15.457], [7.052, 2.892, 15.468], [9.581, 7.244, 15.483], [7.039, 5.821, 15.198], [9.722, 10.263, 15.349], [7.04, 8.727, 15.65], [9.619, 13.109, 15.654], [7.147, 11.567, 15.364], [6.116, 1.474, 17.748], [8.726, 0.071, 17.807], [6.165, 4.389, 17.746], [8.744, 2.902, 17.741], [6.155, 7.227, 17.81], [8.7, 5.815, 17.753], [6.169, 10.209, 17.814], [8.794, 8.744, 17.785], [6.219, 13.079, 17.786], [8.748, 11.613, 17.814], [7.859, 1.466, 20.093], [5.283, 0.013, 20.093], [7.859, 4.371, 20.093], [5.283, 2.919, 20.093], [7.859, 7.277, 20.093], [5.283, 5.824, 20.093], [7.859, 10.182, 20.093], [5.283, 8.729, 20.093], [7.859, 13.087, 20.093], [5.283, 11.635, 20.093], [9.577, 1.466, 22.446], [7.0, 0.013, 22.446], [9.577, 4.371, 22.446], [7.0, 2.918, 22.446], [9.577, 7.277, 22.446], [7.0, 5.824, 22.446], [9.577, 10.182, 22.446], [7.0, 8.729, 22.446], [9.577, 13.087, 22.446], [7.0, 11.635, 22.446]]}, "run_times": ["search of a film's placings with PET-MAD (82 atoms): 59 s on 16 vCPUs (AMD EPYC).", "r²SCAN+rVV10 relaxation of a slab, 5 runs (40 to 82 atoms): 27 to 262 s each on 16 vCPUs (AMD EPYC, Intel Xeon)."]}